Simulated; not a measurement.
{"formula": "Sr2SbCl", "space_group": "I4_1/amd", "property": "band gap", "method": {"name": "HSE06, without phonons or spin–orbit coupling, but for the values that name the coupling", "program": "dft", "known_error": "In our tests on 150 semiconductors to which it gave 1 to 4 eV, HSE06 missed the measured gap by 0.3 eV on average, and was up to about 1 eV too narrow in ionic ones."}, "notes": ["The change that spin–orbit coupling makes to the gap is from HSE06 made self-consistent with it.", "Coordinates of k are in the reciprocal axes of the conventional cell."], "structure": {"origin_choice": 2, "cell": {"a": 6.452, "c": 13.061}, "sites": [["Sr", "8e", 0, 0.25, 0.1216], ["Sb", "4a", 0, 0.75, 0.125], ["Cl", "4b", 0, 0.25, 0.375]], "relaxed_in": "r²SCAN+rVV10", "starting_structure": "a calculated one from the Alexandria database"}, "values": {"band_gap_eV": 1.38, "gap_type": "indirect, but nearly direct", "valence_top_at": "zone-boundary point k = (0, 0, 1)", "conduction_bottom_at": "Γ", "least_direct_gap_eV": 1.4, "least_direct_gap_at": "zone-boundary point k = (0, 0, 1)", "band_gap_with_spin_orbit_eV": 1.35, "least_direct_gap_with_spin_orbit_eV": 1.36}, "ground_state": {"method": "r²SCAN+rVV10", "program": "dft", "energy_above_hull_meV_per_atom": 71, "band_gap_eV": 1.05, "band_gap_with_spin_orbit_eV": 1.02, "magnetic_order": "none"}, "run_times": {"this_property": ["HSE06 single point with band energies (8 atoms, 75 k-points, bands at 1 k-point): 33 s on 16 vCPUs (Intel Xeon).", "HSE06 single point (8 atoms, 16 k-points): 9 s on 16 vCPUs (AMD EPYC).", "HSE06+SOC single point (8 atoms, 16 k-points): 19 s on 16 vCPUs (AMD EPYC).", "Together these used 16 vCPU-minutes."]}}